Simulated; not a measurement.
{"material": "amorphous SiO₂/largely crystalline HfO₂ with an oxide layer of 50% Dy and 50% Ti", "family": "dipole layers between amorphous silica and largely crystalline hafnia", "design": {"dopant": "Dy", "codopant": "Ti", "share": 50}, "added_cations_1e14_per_cm2": {"Dy": 3.63, "Ti": 3.63}, "method": "Learned potentials made this structure. NEP89 quenched the two films, and PET-MAD relaxed them, and then, with every mass set to 25 u, melted the middle of the stack at 5000 K, held it at 3200 K for 4.5 ps, cooled it to 1400 K in 9 ps and then to 100 K, and relaxed it. r²SCAN in our DFT code at 500 eV (PAW, Γ point, dipole correction) then relaxed it for up to 12 steps, towards 0.12 eV/Å. Atoms tagged 0 stayed where the potentials put them, and those tagged 2 moved as one body. The undoped stacks' and crystalline oxides' values were calculated beforehand in our DFT code, with the same PAW files. A threshold shift is the vacuum step of a blank, which is the same stack with a layer of HfO₂, less this stack's. The learned potential is poor for open 4f shells, so it melted Y in place of Dy, and only the DFT relaxation tells the two apart. There Dy is trivalent, with its 4f electrons held in the core, so their levels are left out of the gap.", "check_against_measurements": "This method missed its check: for six elements, differences between mean shifts were 0.32 V off, where 0.25 was allowed and predicting no change gives 0.44. That supports a large change's direction, and not its size. The other quantities are unchecked. Measured with Dy alone, in other stacks: about −0.25 V from a 1 nm cap, of which an unknown share reached the interface (Van Elshocht et al., Journal of Vacuum Science and Technology B 27, 209, 2009). Measured with Ti alone, in other stacks: about +0.25 V for 1 nm of its oxide (Maeng et al., Applied Physics Letters 96, 082905, 2010).", "limits": "There is no silicon channel, gate metal or fixed charge, and the layer was put at the interface by hand. The potentials have no explicit long-range electrostatics. PET-MAD's energies favour large dipoles more than r²SCAN's do, so it probably exaggerates differences between layers. The slab's free faces can set its gap. The melt's height is fixed by an assumed volume for each oxide, which the added thickness mostly repeats.", "note": "This is one small glass. Its step scatters from glass to glass by 0.6 to 1.2 V, depending on the layer, so only the mean of many is a prediction. A state's shares are as our DFT code divides it among the atoms, and another division would give other shares.", "caution": "Some of these results are doubtful; see the notes after them.", "zero_of_the_shifts": "The blank only adds HfO₂ to HfO₂, which should shift nothing, yet its vacuum step lies 0.26 ± 0.05 V from that of the stack with no layer, for an unknown cause. So the zero of these shifts is unsure by about that much, and those from the blank were mostly more negative than the measured ones. This layer's mean shift is negative from the blank and positive from the stack with no layer, so the calculation doesn't show which way it moves a threshold.", "threshold_shift_of_all_cells_V": {"mean": -0.219, "standard_error": 0.068, "cells": 127, "mean_from_the_stack_with_no_layer": 0.053}, "r2SCAN": {"vacuum_step_hafnia_less_silica_eV": -1.771, "slab_gap_eV": 3.365, "highest_filled_state_shares": {"Si": 0.0, "O": 0.95, "Hf": 0.05, "Dy": 0.0, "Ti": 0.0}, "lowest_empty_state_shares": {"Si": 0.0, "O": 0.21, "Hf": 0.05, "Dy": 0.01, "Ti": 0.72}, "threshold_shift_V": -0.142, "largest_force_left_eV_per_angstrom": 0.26, "dopants": {"Dy": {"effective_coordination_number": 5.37, "oxygen_bond_angstrom": 2.294, "share_of_its_oxygens_on_Si": 0.3, "share_of_its_oxygens_on_Hf": 0.8}, "Ti": {"effective_coordination_number": 4.29, "oxygen_bond_angstrom": 1.873, "share_of_its_oxygens_on_Si": 0.24, "share_of_its_oxygens_on_Hf": 0.59}}, "Si_O_Si_bridges": 41, "oxygens_on_one_Si": 14, "O_O_bonds": 0}, "structure_from_the_learned_potentials": {"cell_angstrom": [10.5, 10.5, 29.0], "elements": "Si Si O O O O Si Si O Si Si Si O O Si O O O O O Si Si Si O Si Si O O Si Si O Si O O O O O Si Si O O O O O O O O O O O Si O Si O O O Si O O O Si O O O O O O O O Si Si O O O O O O O O Hf Hf O Hf Hf O O Hf O O Hf Hf O O O Hf O O O O O O O Hf O O Hf Hf Hf Hf O O Hf Hf O O O Hf Hf O O O O O O Hf O O Hf Hf O O O O Hf O O Hf O O O Hf O Hf O O Dy O O Dy Dy O O O O O O Ti O O O Ti Ti Ti O O Dy", "tags": "0101000101110111110101010110000011101111000110111011010110100001100110101222221122222221122112121212111111122221122122211121221212122111112211111111111111111111111111", "positions_angstrom": [[0.085, 1.847, 6.292], [1.066, 8.171, 9.34], [5.733, 1.923, 8.954], [1.504, 3.166, 11.327], [9.48, 2.924, 5.661], [9.494, 8.159, 6.232], [8.336, 3.964, 6.288], [2.305, 8.234, 12.033], [6.788, 7.422, 6.002], [3.057, 2.769, 11.467], [6.835, 2.033, 10.109], [6.63, 0.838, 12.772], [6.843, 3.628, 5.713], [3.113, 9.208, 13.013], [4.953, 7.249, 11.107], [6.219, 5.958, 15.74], [5.591, 5.783, 10.957], [5.878, 9.23, 15.587], [8.656, 5.58, 6.183], [8.168, 7.807, 13.687], [0.212, 9.227, 6.583], [0.043, 3.757, 11.448], [4.4, 2.756, 8.559], [1.034, 7.573, 12.806], [8.275, 7.118, 6.664], [8.701, 7.13, 9.799], [1.646, 8.887, 10.685], [4.267, 8.167, 5.22], [3.259, 9.254, 5.971], [3.869, 7.798, 8.339], [1.657, 8.867, 5.859], [5.261, 3.991, 5.974], [7.321, 2.232, 13.16], [8.143, 5.729, 10.342], [1.979, 5.294, 13.8], [4.216, 2.88, 5.349], [5.919, 8.11, 12.144], [6.793, 9.412, 16.898], [7.006, 5.037, 11.283], [3.709, 3.107, 9.993], [1.594, 2.156, 5.743], [10.28, 0.24, 6.096], [2.362, 7.375, 8.767], [4.813, 7.97, 9.656], [1.263, 3.448, 15.458], [8.092, 7.309, 8.284], [8.305, 1.664, 9.495], [3.671, 3.583, 12.73], [6.87, 3.513, 10.77], [3.715, 9.208, 7.541], [8.708, 2.682, 13.842], [8.243, 8.248, 10.926], [5.203, 6.975, 5.9], [7.393, 5.258, 12.832], [8.313, 3.641, 7.868], [9.038, 1.465, 14.874], [7.502, 8.489, 12.363], [0.012, 2.103, 7.893], [10.321, 7.188, 9.688], [4.516, 6.73, 7.339], [3.172, 1.799, 6.02], [5.078, 5.465, 5.274], [3.427, 1.845, 7.631], [0.115, 5.317, 11.863], [9.902, 3.617, 9.981], [3.462, 0.288, 5.463], [4.916, 3.97, 7.586], [5.43, 0.6, 13.806], [6.306, 0.947, 11.202], [9.313, 2.744, 8.762], [0.698, 6.033, 13.187], [0.502, 9.185, 8.201], [8.344, 9.617, 16.502], [4.399, 4.252, 21.967], [1.922, 2.497, 23.724], [4.731, 6.002, 23.778], [9.981, 2.495, 23.779], [1.922, 5.999, 23.725], [5.78, 2.634, 16.229], [8.025, 5.934, 14.662], [3.288, 9.499, 22.252], [7.171, 9.5, 23.723], [5.876, 7.748, 23.353], [0.624, 4.244, 23.354], [4.398, 0.75, 21.968], [1.871, 7.75, 21.766], [0.624, 7.745, 23.353], [0.451, 9.397, 16.423], [6.207, 0.334, 17.518], [0.627, 0.745, 23.354], [8.539, 9.498, 22.251], [3.33, 6.201, 20.127], [5.822, 2.36, 19.706], [9.651, 0.746, 21.966], [4.81, 0.749, 15.672], [7.121, 7.745, 21.766], [9.472, 7.84, 18.927], [1.922, 9.497, 23.724], [1.478, 7.422, 17.976], [7.173, 6.0, 23.726], [7.162, 4.42, 17.803], [0.705, 5.594, 19.86], [6.499, 4.184, 19.725], [1.98, 4.346, 17.719], [3.094, 9.422, 20.1], [0.85, 7.607, 19.779], [2.695, 4.319, 19.516], [3.287, 6.001, 22.252], [5.874, 0.748, 23.354], [4.73, 9.498, 23.778], [7.169, 2.497, 23.723], [4.706, 7.766, 19.401], [9.69, 9.904, 18.136], [9.982, 5.996, 23.776], [1.871, 4.248, 21.768], [8.456, 5.529, 19.984], [8.538, 2.495, 22.252], [8.538, 5.996, 22.251], [4.728, 2.502, 23.78], [8.327, 10.298, 19.52], [3.246, 2.453, 20.199], [10.118, 6.034, 14.39], [9.649, 4.244, 21.968], [8.38, 2.805, 20.085], [3.288, 2.5, 22.251], [7.121, 0.747, 21.767], [0.906, 2.656, 19.44], [5.873, 4.249, 23.355], [9.92, 4.015, 19.614], [7.118, 4.25, 21.768], [0.649, 9.81, 19.497], [1.871, 0.75, 21.767], [9.649, 7.747, 21.964], [7.93, 6.621, 18.317], [9.882, 1.319, 17.483], [6.059, 6.262, 19.453], [6.52, 0.529, 19.728], [4.592, 4.314, 18.426], [4.4, 7.75, 21.965], [9.981, 9.496, 23.778], [2.199, 0.692, 19.665], [8.874, 6.361, 16.568], [1.059, 2.526, 17.238], [4.007, 7.991, 17.528], [5.583, 9.401, 20.066], [0.687, 5.703, 16.386], [9.866, 3.954, 17.602], [3.035, 1.215, 11.94], [9.65, 9.85, 14.618], [4.526, 7.448, 15.467], [9.747, 3.001, 12.654], [3.289, 1.827, 14.805], [2.251, 7.344, 15.541], [8.417, 3.879, 14.931], [3.949, 4.714, 15.592], [7.712, 10.069, 12.857], [2.881, 3.788, 14.428], [3.332, 9.853, 15.657], [3.447, 7.104, 11.698], [2.388, 1.096, 17.731], [2.154, 8.689, 16.671], [5.375, 4.337, 16.758], [2.623, 0.414, 13.549], [6.685, 8.179, 17.929], [0.905, 0.218, 13.714], [8.19, 2.616, 16.794]]}, "structure_after_r2SCAN": {"cell_angstrom": [10.5, 10.5, 29.0], "elements": "Si Si O O O O Si Si O Si Si Si O O Si O O O O O Si Si Si O Si Si O O Si Si O Si O O O O O Si Si O O O O O O O O O O O Si O Si O O O Si O O O Si O O O O O O O O Si Si O O O O O O O O Hf Hf O Hf Hf O O Hf O O Hf Hf O O O Hf O O O O O O O Hf O O Hf Hf Hf Hf O O Hf Hf O O O Hf Hf O O O O O O Hf O O Hf Hf O O O O Hf O O Hf O O O Hf O Hf O O Dy O O Dy Dy O O O O O O Ti O O O Ti Ti Ti O O Dy", "tags": "0101000101110111110101010110000011101111000110111011010110100001100110101222221122222221122112121212111111122221122122211121221212122111112211111111111111111111111111", "positions_angstrom": [[0.085, 1.847, 6.292], [1.082, 8.194, 9.33], [5.733, 1.923, 8.954], [1.553, 3.021, 11.446], [9.48, 2.924, 5.661], [9.494, 8.159, 6.232], [8.336, 3.964, 6.288], [2.403, 8.256, 11.909], [6.788, 7.422, 6.002], [3.127, 2.68, 11.388], [6.838, 2.017, 10.104], [6.524, 0.837, 12.768], [6.843, 3.628, 5.713], [3.317, 9.166, 12.841], [4.983, 7.205, 11.043], [6.568, 5.973, 15.568], [5.646, 5.761, 10.856], [6.043, 9.224, 15.329], [8.656, 5.58, 6.183], [8.334, 7.799, 13.547], [0.212, 9.227, 6.583], [0.142, 3.74, 11.343], [4.4, 2.756, 8.559], [1.116, 7.622, 12.683], [8.275, 7.118, 6.664], [8.714, 7.141, 9.78], [1.706, 8.971, 10.617], [4.267, 8.167, 5.22], [3.259, 9.254, 5.971], [3.869, 7.798, 8.339], [1.657, 8.867, 5.859], [5.261, 3.991, 5.974], [7.283, 2.2, 13.152], [8.223, 5.713, 10.317], [2.299, 5.358, 13.455], [4.216, 2.88, 5.349], [5.915, 7.979, 12.202], [7.033, 9.397, 16.576], [7.057, 5.024, 11.215], [3.659, 3.158, 9.926], [1.594, 2.156, 5.743], [10.28, 0.24, 6.096], [2.362, 7.375, 8.767], [4.856, 7.991, 9.627], [1.43, 3.621, 15.062], [8.092, 7.309, 8.284], [8.327, 1.668, 9.52], [3.914, 3.476, 12.57], [6.904, 3.501, 10.737], [3.715, 9.208, 7.541], [8.739, 2.643, 13.664], [8.164, 8.266, 10.857], [5.203, 6.975, 5.9], [7.442, 5.242, 12.76], [8.313, 3.641, 7.868], [9.228, 1.406, 14.59], [7.487, 8.474, 12.326], [0.012, 2.103, 7.893], [10.331, 7.244, 9.722], [4.516, 6.73, 7.339], [3.172, 1.799, 6.02], [5.078, 5.465, 5.274], [3.427, 1.845, 7.631], [0.324, 5.308, 11.666], [10.043, 3.638, 9.869], [3.462, 0.288, 5.463], [4.916, 3.97, 7.586], [5.284, 0.687, 13.775], [6.261, 0.952, 11.185], [9.313, 2.744, 8.762], [0.93, 6.03, 12.966], [0.502, 9.185, 8.201], [8.574, 9.699, 16.184], [4.963, 4.163, 21.549], [2.486, 2.408, 23.307], [5.295, 5.913, 23.36], [10.545, 2.406, 23.361], [2.487, 5.91, 23.307], [6.033, 2.558, 15.994], [8.31, 5.888, 14.476], [3.852, 9.41, 21.834], [7.735, 9.411, 23.305], [6.44, 7.659, 22.935], [1.189, 4.155, 22.936], [4.963, 0.661, 21.55], [2.435, 7.66, 21.348], [1.188, 7.656, 22.935], [0.66, 9.09, 16.003], [6.366, 0.241, 17.293], [1.191, 0.656, 22.936], [9.103, 9.409, 21.833], [3.807, 6.145, 19.718], [6.317, 2.328, 19.376], [10.215, 0.657, 21.549], [4.818, 0.79, 15.789], [7.686, 7.656, 21.348], [9.864, 7.871, 18.682], [2.486, 9.408, 23.307], [1.802, 7.259, 17.608], [7.737, 5.911, 23.308], [7.585, 4.313, 17.458], [1.182, 5.513, 19.488], [6.958, 4.158, 19.361], [2.433, 4.232, 17.321], [3.601, 9.357, 19.685], [1.284, 7.527, 19.425], [3.19, 4.256, 19.104], [3.852, 5.912, 21.834], [6.438, 0.659, 22.936], [5.294, 9.409, 23.36], [7.733, 2.408, 23.305], [5.147, 7.741, 18.995], [10.134, 9.836, 17.688], [10.546, 5.907, 23.358], [2.435, 4.159, 21.35], [8.966, 5.432, 19.59], [9.102, 2.406, 21.835], [9.103, 5.907, 21.833], [5.292, 2.412, 23.362], [8.711, 10.461, 18.902], [3.745, 2.392, 19.805], [10.362, 5.933, 14.165], [10.213, 4.155, 21.55], [8.947, 2.707, 19.686], [3.853, 2.411, 21.833], [7.685, 0.658, 21.349], [1.412, 2.464, 18.954], [6.438, 4.16, 22.937], [10.465, 3.879, 19.19], [7.683, 4.16, 21.351], [1.17, 9.761, 18.977], [2.435, 0.661, 21.349], [10.214, 7.658, 21.546], [8.33, 6.642, 18.072], [10.583, 1.171, 16.925], [6.507, 6.218, 19.15], [6.9, 0.466, 19.397], [5.036, 4.297, 18.1], [4.964, 7.661, 21.547], [10.545, 9.406, 23.36], [2.685, 0.661, 19.244], [9.244, 6.33, 16.356], [1.696, 2.412, 16.649], [4.311, 7.961, 17.144], [6.1, 9.27, 19.811], [0.95, 5.607, 16.13], [10.324, 3.818, 17.211], [3.223, 1.132, 11.809], [9.852, 9.784, 14.304], [4.863, 7.348, 15.064], [9.659, 3.044, 12.423], [3.245, 1.948, 14.897], [2.623, 7.21, 15.168], [8.575, 3.82, 14.793], [4.334, 4.776, 15.269], [7.587, 10.043, 12.829], [3.145, 3.882, 14.184], [3.409, 9.855, 15.333], [3.453, 7.046, 11.55], [3.276, 1.122, 17.36], [2.456, 8.515, 16.289], [5.786, 4.295, 16.419], [2.887, 0.358, 13.463], [7.006, 8.143, 17.596], [1.161, 0.209, 13.573], [8.675, 2.465, 16.591]]}, "notes_on_the_results": {"known_limit": "Where our DFT code holds a lanthanide's 4f shell in the core, it uses pslibrary's PAW files with an added f projector. That projector was set by agreement with VASP, so a repeat in VASP isn't wholly independent. "}, "run_times": ["melt and quench of 2 cells with the learned potential PET-MAD, 64 runs (166 atoms): 2,446 to 5,198 s each on 4 vCPUs (AMD EPYC, Intel Xeon).", "r²SCAN relaxation in our DFT code, 127 runs (166 atoms): 114 to 1,018 s each on 16 vCPUs (AMD EPYC, Intel Xeon).", "HSE06 single point in our DFT code, 4 runs (166 atoms): 541 to 1,932 s each on 16 vCPUs (AMD EPYC, Intel Xeon)."]}